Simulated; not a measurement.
{"formula": "Ba2LuTaO6", "space_group": "Fm-3m", "property": "Seebeck coefficient against doping and temperature", "of": {"carriers": "electrons"}, "method": {"name": "Boltzmann equation at a constant relaxation time, on r²SCAN's bands with spin–orbit coupling", "program": "The DFT code and BoltzTraP2 26.3.1", "known_error": "In our only tests with gaps over 1 eV in r²SCAN, on three oxides and TiCoSb, whose gaps reach 2.2 eV, it fell short of all 14 measured coefficients, typically by a third."}, "notes": ["BoltzTraP2 interpolated the bands from 69 k-points that symmetry leaves distinct, and misses further points near the edges by about 1 meV.", "Each mass is that of one parabolic band with as many electrons and the same conductivity or Seebeck coefficient.", "While one sign of carrier conducts, the coefficient depends on how the relaxation time changes with energy, and not on its length. The second set of values has scattering in proportion to the density of states, which in doped crystals missed measurements by more, nearly always falling short, and sometimes had the wrong sign.", "Doping only moves the Fermi level in the static crystal's bands, which is crude at 10²¹ per cm³. Phonon drag and polarons are left out, and whether the crystal can be so doped or so heated isn't calculated.", "The remaining notes are on the crystal's structure and ground state.", "In a wide-gap oxide of Ti, V, Nb, Ta, Mo or W, the gap in r²SCAN is typically 0 to 15% below the measured edge of absorption, by our tests.", "With spin–orbit coupling a gap in r²SCAN is usually too narrow, so it needn't be nearer the real one than the gap without."], "structure": {"cell": {"a": 8.385}, "sites": [["Ba", "8c", 0.25, 0.25, 0.25], ["Lu", "4a", 0, 0, 0], ["Ta", "4b", 0.5, 0.5, 0.5], ["O", "24e", 0.2621, 0, 0]], "relaxed_in": "r²SCAN", "starting_structure": "a calculated one from the Materials Project"}, "values": {"net_doping_per_cm3": [1e+18, 1e+19, 1e+20, 1e+21], "seebeck_coefficient_microvolt_per_K": {"300 K": [-537, -342, -169, -70], "600 K": [-662, -464, -275, -122], "900 K": [-728, -530, -335, -159]}, "seebeck_coefficient_with_scattering_by_density_of_states_microvolt_per_K": {"300 K": [-461, -267, -102, -33], "600 K": [-571, -374, -189, -74], "900 K": [-644, -446, -255, -109]}, "conductivity_over_relaxation_time_1e18_per_ohm_m_s": {"300 K": [0.039, 0.39, 3.8, 35], "600 K": [0.037, 0.37, 3.6, 35], "900 K": [0.035, 0.35, 3.5, 34]}, "fermi_level_above_the_conduction_band_bottom_eV": {"300 K": [-0.09, -0.03, 0.05, 0.2], "600 K": [-0.25, -0.13, 0.0, 0.19], "900 K": [-0.44, -0.26, -0.07, 0.16]}, "conductivity_mass_in_electron_masses": {"300 K": [0.72, 0.73, 0.74, 0.79], "600 K": [0.76, 0.77, 0.77, 0.81], "900 K": [0.8, 0.8, 0.8, 0.84]}, "seebeck_mass_in_electron_masses": {"300 K": [1.4, 1.4, 1.6, 2.4], "600 K": [1.8, 1.9, 1.9, 2.3], "900 K": [2.1, 2.1, 2.1, 2.2]}, "highest_power_factor_over_relaxation_time_1e10_W_per_m_K2_s": {"300 K": 18, "600 K": 52, "900 K": 85}, "doping_at_that_power_factor_per_cm3": {"300 K": 1e+21, "600 K": 1e+21, "900 K": 1e+21}, "seebeck_coefficient_at_that_power_factor_microvolt_per_K": {"300 K": -70, "600 K": -122, "900 K": -159}, "with_a_coefficient_of_at_least_100_microvolt_per_K": {"highest_power_factor_over_relaxation_time_1e10_W_per_m_K2_s": {"300 K": 15}, "doping_at_that_power_factor_per_cm3": {"300 K": 4e+20}, "seebeck_coefficient_at_that_power_factor_microvolt_per_K": {"300 K": -100}}, "gap_of_these_bands_eV": 3.73}, "ground_state": {"method": "r²SCAN", "program": "dft", "energy_above_hull_meV_per_atom": 0, "magnetic_order": "none"}, "notes_on_the_results": {"notes": ["The bands have a gap of 3.73 eV, against a gap of 3.96 eV without spin–orbit coupling.", "Within 0.3 eV of their bottom, the conduction bands have minima at Γ (one valley, shared by 2 bands) and at Γ (one valley, 0.29 eV higher).", "The highest power factor is sought among the dopings of 10¹⁷ to 10²¹ per cm³ that give the coefficient the carriers' own sign, and leave the Fermi level within 0.5 eV of the gap. At 300, 600 and 900 K it is still rising at one of those limits. At 300 K its coefficient is under 100 μV/K in size, so the carriers' own conduction of heat would leave a poor thermoelectric."]}, "run_times": {"this_property": ["r²SCAN+SOC single point with band energies, 2 runs (10 atoms, 4×4×4 k-mesh): 7 s (bands at 20 k-points) and 14 s (bands at 59 k-points) on 16 vCPUs (Intel Xeon).", "r²SCAN+SOC single point with band energies (10 atoms, 4×4×4 k-mesh, bands at 14 k-points): 19 s on 4 vCPUs (Intel Xeon).", "BoltzTraP2, band interpolation and Boltzmann transport (10 atoms, 13 bands, 69 irreducible k-points): 9 s on 4 vCPUs (AMD EPYC).", "BoltzTraP2, band interpolation and search for valleys (10 atoms, 13 bands, 69 irreducible k-points): 4 s on 4 vCPUs (AMD EPYC).", "Together these used 7.7 vCPU-minutes."]}}